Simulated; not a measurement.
{"formula": "Sr4AsPBr2", "space_group": "P2/m", "property": "spin–orbit splittings at the band edges", "method": {"name": "r²SCAN with spin–orbit coupling", "program": "dft", "known_error": "In our tests on 11 semiconductors with no atom heavier than tellurium, r²SCAN's split-off energies were typically 5% under the measured ones (in Carrier and Wei, arXiv:cond-mat/0403409), while its gaps are usually too narrow, and its spin splittings have had only one test against measurement (Sakano et al., arXiv:1205.3005)."}, "notes": ["The bands, and so the gap, were made self-consistent with spin–orbit coupling, with no atom moved.", "The crystal has an inversion, which with time reversal keeps every level twofold, so no band's spins are split.", "Coordinates of k are in the reciprocal axes of the conventional cell.", "The remaining notes are on the crystal's structure and ground state.", "The gap in r²SCAN+rVV10 is typically 20 to 30% too narrow, by our tests."], "values": {"r²SCAN_gap_without_the_coupling_eV": 1.7, "r²SCAN_gap_with_the_coupling_eV": 1.66, "valence_top_at": "Γ", "conduction_bottom_at": "zone-boundary point k = (0.5, 0.5, −0.5)", "valence_spin_splitting_meV": 0, "valence_spin_splitting_coefficient_α_eV_Å": 0, "conduction_spin_splitting_meV": 0, "conduction_spin_splitting_coefficient_α_eV_Å": 0}, "structure": {"cell": {"a": 7.774, "b": 4.487, "c": 7.767, "beta": 109.49}, "sites": [["Sr", "2m", 0.266, 0, 0.7881], ["Sr", "2n", 0.2412, 0.5, 0.2132], ["As", "1a", 0, 0, 0], ["P", "1e", 0.5, 0.5, 0], ["Br", "1f", 0, 0.5, 0.5], ["Br", "1g", 0.5, 0, 0.5]], "relaxed_in": "r²SCAN+rVV10", "starting_structure": "a calculated one from the Alexandria database"}, "ground_state": {"method": "r²SCAN+rVV10", "program": "dft", "energy_above_hull_meV_per_atom": 1, "magnetic_order": "none"}, "notes_on_the_results": {"notes": ["Without the coupling, neither edge is a threefold level that lies clear of the other bands, so no split-off energy is given."]}, "run_times": {"this_property": ["r²SCAN single point, 2 runs (8 atoms): 4 s (36 k-points) and 8 s (144 k-points) on 4 vCPUs (AMD EPYC).", "r²SCAN single point with band energies, 2 runs (8 atoms, 36 k-points): 7 s (bands at 34 k-points) and 11 s (bands at 94 k-points) on 4 vCPUs (AMD EPYC).", "r²SCAN+SOC single point with band energies (8 atoms, 36 k-points, with a search for the band edges over many further k-points): 8 s on 16 vCPUs (Intel Xeon).", "Together these used 4.1 vCPU-minutes."]}}